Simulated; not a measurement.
{"formula": "Ag3RuF6", "space_group": "P2_1/c", "property": "Bader charges", "method": {"name": "r²SCAN, with Bader's analysis of the density", "program": "our DFT code", "known_error": "In our tests on over 100 crystals, our DFT code's and VASP's mean charges of an element differed by 0.01 e in the median, and by about 0.3 e at most, in perchlorates, where our DFT code's match a calculation with all the electrons."}, "notes": ["A Bader charge is not an oxidation state: in a salt it's usually smaller, and in an alloy it also counts how the atoms share the space.", "Our own script averages the atoms' charges, and gives any maximum of the density on a bond between two like atoms of a non-metal or metalloid to those atoms.", "The remaining notes are on the crystal's structure and ground state.", "r²SCAN can choose the wrong magnetic order, or give one to a crystal that really has none."], "caution": "The crystal's structure or ground state is in some doubt; see the notes after the results.", "structure": {"cell": {"a": 5.858, "b": 6.105, "c": 9.23, "beta": 121.02}, "sites": [["Ag", "2a", 0, 0, 0], ["Ag", "4e", 0.196, 0.0811, 0.74], ["Ru", "2d", 0.5, 0, 0.5], ["F", "4e", 0.1595, 0.1643, 0.4436], ["F", "4e", 0.2756, 0.7327, 0.4268], ["F", "4e", 0.4158, 0.0502, 0.2652]], "relaxed_in": "r²SCAN", "starting_structure": "a calculated one from the Alexandria database"}, "values": {"mean_charges_e": {"Ag": 0.8, "Ru": 1.77, "F": -0.7}, "mean_basin_volumes_Å3": {"Ag": 18.2, "Ru": 12.0, "F": 12.5}}, "ground_state": {"method": "r²SCAN", "program": "our DFT code", "energy_above_hull_meV_per_atom": 41, "magnetic_order": "ferromagnetic", "kind_of_order_is_decided_in_this_method": false}, "notes_on_the_results": {"notes": ["The remaining notes are on the crystal's structure and ground state.", "The magnetic order is undecided, since the lowest states are too close to rank with confidence.", "Without a U, the gap in r²SCAN of a compound with moments on an open d shell can be several times too narrow.", "The ground state leaves out spin–orbit coupling, which is strong on Ru, and can change or remove the moments, and with them the order and any gap."]}, "run_times": {"this_property": ["Our DFT code, r²SCAN single point with Bader charges (20 atoms, 144 k-points, spin-polarised): 75 s on 16 vCPUs (AMD EPYC)."]}}